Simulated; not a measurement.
{"series": "Loss of SMe2 from MF3(SMe2) as a neutral molecule, in the gas", "what_changes": "the central atom, M", "about": "These values are gathered from the members' own records, and the series may have further members that aren't given here. A pair of members is compared in the methods that have both. The methods disagree on it if two put it in opposite orders, each by more than any stated margin, and it's otherwise too close to tell if one is within that margin. Signs are counted likewise. A percentage is null where the mean size is within the margin. Agreement between methods doesn't show that they're right.", "quantities": [{"quantity": "the reaction's enthalpy at 298 K, in kJ/mol", "methods_and_checks": ["Single points, in Gaussian bases, on PBE0-D3(BJ) structures, with shared vibrational and spin–orbit terms. CCSD(T) is in a triple-zeta basis, with MP2's correction to quadruple zeta. A member may never have been made. The check that follows covers only the members that are marked as within it. On 25 measured binding enthalpies of neutral ligands (mostly CO on transition metals, and amines and ethers on group 13), ωB97M-V is off by a mean of 13 kJ/mol (12%), and misses the marks that were set beforehand."], "members": [{"member": "BF3(SMe2)", "note": "It's within the check.", "ωB97M-V": 41.6, "PBE0-D3(BJ)": 46.3, "r²SCAN-D4": 50.1, "ωB97M(2)": 39.1, "CCSD(T)": 35.7}, {"member": "AlF3(SMe2)", "note": "It's within the check.", "ωB97M-V": 124.0, "PBE0-D3(BJ)": 129.6, "r²SCAN-D4": 131.9, "ωB97M(2)": 122.9, "CCSD(T)": 120.1}, {"member": "GaF3(SMe2)", "note": "It's within the check.", "ωB97M-V": 126.6, "PBE0-D3(BJ)": 129.6, "r²SCAN-D4": 135.8, "ωB97M(2)": 127.2, "CCSD(T)": 127.4}, {"member": "InF3(SMe2)", "note": "It's within the check.", "ωB97M-V": 123.7, "PBE0-D3(BJ)": 125.5, "r²SCAN-D4": 129.4, "ωB97M(2)": 125.1, "CCSD(T)": 124.3}], "agreement": {"margin": 4.0, "all methods": {"on_each_member's_sign": {"agree": 4, "disagree": 0}, "on_each_pair's_order": {"agree": 3, "disagree": 1, "too_close_to_tell": 2}}, "PBE0-D3(BJ) against ωB97M-V": {"on_each_member's_sign": {"agree": 4, "disagree": 0}, "on_each_pair's_order": {"agree": 3, "disagree": 0, "too_close_to_tell": 3}, "mean_difference": 3.77, "mean_absolute_difference_as_percent_of_the_mean_size": 3.6, "mean_absolute_difference_in_changes_between_members_as_percent_of_their_mean_size": 5.1}, "r²SCAN-D4 against ωB97M-V": {"on_each_member's_sign": {"agree": 4, "disagree": 0}, "on_each_pair's_order": {"agree": 3, "disagree": 0, "too_close_to_tell": 3}, "mean_difference": 7.83, "mean_absolute_difference_as_percent_of_the_mean_size": 7.5, "mean_absolute_difference_in_changes_between_members_as_percent_of_their_mean_size": 4.3}, "ωB97M(2) against ωB97M-V": {"on_each_member's_sign": {"agree": 4, "disagree": 0}, "on_each_pair's_order": {"agree": 3, "disagree": 0, "too_close_to_tell": 3}, "mean_difference": -0.4, "mean_absolute_difference_as_percent_of_the_mean_size": 1.3, "mean_absolute_difference_in_changes_between_members_as_percent_of_their_mean_size": 5.2}, "CCSD(T) against ωB97M-V": {"on_each_member's_sign": {"agree": 4, "disagree": 0}, "on_each_pair's_order": {"agree": 3, "disagree": 0, "too_close_to_tell": 3}, "mean_difference": -2.1, "mean_absolute_difference_as_percent_of_the_mean_size": 2.7, "mean_absolute_difference_in_changes_between_members_as_percent_of_their_mean_size": 9.6}}}, {"quantity": "the length of the bond that breaks, in Å", "methods_and_checks": ["Relaxed in PBE0-D3(BJ), in the DFT code. On 33 measured gas-phase bond lengths, PBE0-D3(BJ) is off by a mean of 0.009 Å (0.5%), and passes the marks that were set beforehand."], "members": [{"member": "BF3(SMe2)", "PBE0-D3(BJ)": 2.148}, {"member": "AlF3(SMe2)", "PBE0-D3(BJ)": 2.385}, {"member": "GaF3(SMe2)", "PBE0-D3(BJ)": 2.39}, {"member": "InF3(SMe2)", "PBE0-D3(BJ)": 2.594}]}]}